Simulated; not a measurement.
{"formula": "LaCoRhAs2", "space_group": "P4/nmm", "property": "electric field gradients and quadrupole couplings", "method": {"name": "r²SCAN", "program": "dft", "known_error": "In our tests on 74 crystals, 83 quadrupole couplings of various elements lay typically 10% from the measured ones, and within 25% four times in five, though small ones can be far off."}, "notes": ["The gradients are for atoms at rest. Vzz is the tensor's principal value of largest size. A coupling is the size of eQVzz/h, for the isotope's tabulated quadrupole moment Q (Stone, IAEA, INDC(NDS)-0833, 2021). A site's number counts its element's sites in the structure's order.", "The remaining notes are on the crystal's structure and ground state.", "r²SCAN puts the magnetic metals Cr, Fe and Co too low in energy beside many of their compounds, so one that has been made can seem unstable, most of all where that element is among its competing phases."], "caution": "Some of these results are doubtful; see the notes after them.", "values": {"sites": {"La": {"Vzz_1e21_V_per_m2": -1.93, "asymmetry": 0.0, "isotope": "139La", "quadrupole_coupling_size_MHz": 9.63, "highest_NQR_line_MHz": 2.06}, "Co": {"Vzz_1e21_V_per_m2": -3.83, "asymmetry": 0.0, "isotope": "59Co", "quadrupole_coupling_size_MHz": 38.9, "highest_NQR_line_MHz": 8.33}, "Rh": {"Vzz_1e21_V_per_m2": -3.92, "asymmetry": 0.0}, "As1": {"Vzz_1e21_V_per_m2": -8.56, "asymmetry": 0.0, "Vzz_axis": "along c", "isotope": "75As", "quadrupole_coupling_size_MHz": 64.4, "highest_NQR_line_MHz": 32.2}, "As2": {"Vzz_1e21_V_per_m2": -2.77, "asymmetry": 0.0, "Vzz_axis": "along c (towards a neighbouring Co)", "isotope": "75As", "quadrupole_coupling_size_MHz": 20.8, "highest_NQR_line_MHz": 10.4}}}, "structure": {"origin_choice": 2, "cell": {"a": 4.241, "c": 9.635}, "sites": [["La", "2c", 0.25, 0.25, 0.2592], ["Co", "2c", 0.25, 0.25, 0.6071], ["Rh", "2a", 0.75, 0.25, 0], ["As", "2b", 0.75, 0.25, 0.5], ["As", "2c", 0.25, 0.25, 0.8521]], "relaxed_in": "r²SCAN", "starting_structure": "a guess, made by putting other elements into another crystal's structure, and relaxing or resizing it with learned potentials"}, "ground_state": {"method": "r²SCAN", "program": "dft", "energy_above_hull_meV_per_atom": 30, "magnetic_order": "none"}, "notes_on_the_results": {"notes": ["By Löwdin's projections, As1's p orbital along the axis of Vzz holds 1.31 electrons, and the two across it 1.16 each on average; As2's p orbital along the axis of Vzz holds 1.23 electrons, and the two across it 1.19 each on average. These counts move charge from anions to cations, so they compare only between sites with like neighbours, and to about 0.03 electron. In our tests an imbalance of under 0.2 electron followed the gradient poorly.", "At La, Co and Rh, a coarser mesh of k-points may change the gradient by up to a quarter, or by 0.04 × 10²¹ V/m² where it is small."]}, "run_times": {"this_property": ["r²SCAN single point with electric field gradients, 2 runs (10 atoms): 13 s (1,152 k-points) and 20 s (2,352 k-points) on 16 vCPUs (AMD EPYC).", "r²SCAN single point (10 atoms, 576 k-points): 29 s on 4 vCPUs (AMD EPYC).", "Together these used 11 vCPU-minutes."]}}